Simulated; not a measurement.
{"formula": "LiAc4AgO8", "space_group": "Cmmm", "property": "relaxed structure and formation energy", "method": {"name": "r²SCAN", "program": "dft", "known_error": "On oxides and halides in our tests, it missed measured formation enthalpies by 0.07 eV per atom and volumes by 1% on average."}, "notes": ["A learned potential took the relaxation's first steps, and DFT finished it. No distortion of lower symmetry was looked for, except any that an order of spins or orbitals brings, so the crystal may be unstable against one.", "The values with spin–orbit coupling rest on a further run, with no atom moved. All the others leave it out.", "The hull is built from a list of measured and predicted phases of these elements, in the same method. Most of those were relaxed by a learned potential and then loosely by DFT, which in a few left the potential's cell as it was.", "In our tests the cohesive energies of 22 transition metals missed by 0.4 eV per atom on average, and a compound carries its elements' errors in proportion.", "A label such as Ac1 counts that element's sites, in the structure's order.", "The formation energy is relative to bcc Li, fcc Ag, fcc Ac and O₂ molecules.", "Our list of phases has no other structure of this formula, so none was compared.", "Actinium has no stable isotope, so this crystal is radioactive.", "In our tests on oxides and fluorides of Cu or Ag that is beyond divalent, the gap in r²SCAN was typically 45 to 65% narrower than HSE06's, which may itself be too wide."], "values": {"formation_energy_eV_per_atom": -2.882, "energy_above_hull_meV_per_atom": 0, "cohesive_energy_eV_per_atom": 5.83, "band_gap_eV": 0.79, "gap_is_direct": false, "least_direct_gap_eV": 1.07, "density_g_per_cm3": 8.42, "volume_Å3_per_atom": 16.21, "magnetic_order": "none", "formation_energy_with_spin_orbit_eV_per_atom": -2.879, "band_gap_with_spin_orbit_eV": 0.77, "least_direct_gap_with_spin_orbit_eV": 0.98, "dimensions_of_bonding": 3, "is_polar": false, "nearest_neighbours_Å": {"Ag–O": 2.04, "Li–O": 2.14, "Ac–O": 2.47}, "neighbours": {"Li": "4 O at 2.14 Å [LiO₄ square]", "Ag": "4 O at 2.04 Å [AgO₄ square]", "Ac1": "8 O (4 at 2.47 and 4 at 2.84 Å) [AcO₈ cube]", "Ac2": "8 O (4 at 2.48 and 4 at 2.84 Å) [AcO₈ cube]", "O1": "4 Ac (2 at 2.47 and 2 at 2.48 Å)", "O2": "1 Ag at 2.04 Å, 1 Li at 2.14 Å and 4 Ac at 2.84 Å"}, "shortest_distances_of_other_pairs_Å": {"Li–Ac": 3.52, "Ag–Ac": 3.52, "Ac–Ac": 3.84}, "lowest_mixture_of_other_formulas": [{"formula": "Ac2AgO4", "space_group": "I4/mmm", "share_of_atoms": 0.5, "formation_energy_eV_per_atom": -2.705, "structure_is_from": "Alexandria"}, {"formula": "Ac2O2(O2)", "space_group": "C2/m", "share_of_atoms": 0.214, "formation_energy_eV_per_atom": -3.087, "structure_is_by_analogy": true}, {"formula": "Ac2O3", "space_group": "P-3m1", "share_of_atoms": 0.179, "formation_energy_eV_per_atom": -3.6, "structure_is_from": "the Materials Project"}, {"formula": "Li2O", "space_group": "Fm-3m", "share_of_atoms": 0.107, "formation_energy_eV_per_atom": -1.982, "structure_is_from": "the Materials Project"}], "energy_above_that_mixture_meV_per_atom": -13}, "structure": {"cell": {"a": 5.91, "b": 12.994, "c": 5.91}, "sites": [["Li", "2a", 0, 0, 0], ["Ag", "2c", 0.5, 0, 0.5], ["Ac", "4i", 0, 0.3524, 0], ["Ac", "4j", 0, 0.148, 0.5], ["O", "8m", 0.25, 0.25, 0.2494], ["O", "8o", 0.2564, 0, 0.2566]], "relaxed_in": "r²SCAN", "before_relaxation": {"source": "a guess, made by putting other elements into another crystal's structure, and relaxing or resizing it with learned potentials", "space_group": "Cmmm", "cell": {"a": 5.894, "b": 12.813, "c": 5.892}, "sites": [["Li", "2a", 0, 0, 0], ["Ag", "2c", 0.5, 0, 0.5], ["Ac", "4i", 0, 0.3543, 0], ["Ac", "4j", 0, 0.1459, 0.5], ["O", "8m", 0.25, 0.25, 0.2498], ["O", "8o", 0.248, 0, 0.248]]}}, "notes_on_the_results": {"notes": ["Through its 4 O, Li shares edges with 8 Ac, and corners with 4 Ag. Through its 4 O, Ag shares edges with 8 Ac, and corners with 4 Li. Through its 8 O, each Ac shares a face with 1 Ac, edges with 2 Li, 2 Ag and 8 Ac, and corners with 4 Ac.", "The relaxed crystal is itself among the listed phases, one built by analogy with a form of LiLa₄AuO₈.", "No moments survive from a start with parallel spins.", "The band gap is indirect, from a point near k = (0, 0, 0.43) to the zone-boundary point k = (0.5, 0.5, 0.5). The least direct gap lies at a point near k = (0.56, 0, 0.46). Here k is in the reciprocal axes of the conventional cell."]}, "run_times": {"relaxation_and_ground_state": ["The learned potential PET-MAD, first guess at the structure, which DFT may not use (14 atoms): 13 s on 4 vCPUs (Intel Xeon).", "r²SCAN single point, 4 runs (14 atoms): from 13 s (75 k-points) to 51 s (288 k-points) on 4 vCPUs, summing to 2.5 min.", "r²SCAN relaxation (14 atoms, 96 k-points, 8 steps): 46 s on 16 vCPUs (AMD EPYC).", "r²SCAN single point with band energies (14 atoms, 120 k-points, bands at 128 k-points): 13 s on 16 vCPUs (AMD EPYC).", "r²SCAN single point with band energies, 2 runs (14 atoms, 120 k-points): 23 s (bands at 43 k-points) and 26 s (bands at 27 k-points) on 4 vCPUs (AMD EPYC).", "r²SCAN+SOC single point with band energies (14 atoms, 75 k-points, bands at 15 k-points): 54 s on 16 vCPUs (AMD EPYC).", "Together these used 44 vCPU-minutes."]}}